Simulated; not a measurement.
{"formula": "K2SiH6", "space_group": "Fm-3m", "property": "orbital make-up of the electronic states", "method": {"name": "r²SCAN, with Löwdin's projections of the states", "program": "our DFT code", "known_error": "In our tests on 61 crystals, our DFT code and VASP agreed within 0.05 eV on a centre and 1 point on a share nine times in ten, but another choice of orbitals often changes a share by 10 to 60% of itself, and typically moves a centre by 0.1 eV, or by 0.3 for an early metal's d and 0.7 for a metal's p."}, "notes": ["Our DFT code projects the states on free atoms' orbitals, made orthogonal by Löwdin's method, and our own script averages over energy, so counts and shares are approximate.", "A shell's centre is the mean energy of the middle 80% of its filled states, over all its element's atoms, and its marks are the means around their 10% and 90% points. Its count includes its share of the bonds, so a formally empty shell has one too.", "Energies are from the valence-band top, and states are counted down to −12 eV, or −17 for K 3p and Si 3p. A shell may have gaps between its marks, so its centre is a mean and needn't be a level. Weight in a distant band can pull a mark far out, and the centre too.", "The shares of the highest filled and the lowest empty state are means over any states that are degenerate with them. Those within 0.3 eV can differ, since a flatter band nearby can outweigh that state.", "The remaining notes are on the crystal's structure and ground state.", "The gap in r²SCAN is typically 20 to 30% too narrow, by our tests."], "caution": "Some of these results are doubtful; see the notes after them.", "structure": {"cell": {"a": 7.755}, "sites": [["K", "8c", 0.25, 0.25, 0.25], ["Si", "4a", 0, 0, 0], ["H", "24e", 0.2068, 0, 0]], "relaxed_in": "r²SCAN", "starting_structure": "a calculated one, made by putting other elements into a structure from the Materials Project or the Crystallography Open Database and relaxing it with the learned potential PET-OMat"}, "values": {"filled_shells": {"K 3p": {"electrons_per_atom": 6.0, "centre_eV": -13.17, "lower_mark_eV": -13.3, "upper_mark_eV": -13.0}, "Si 3p": {"electrons_per_atom": 2.8, "centre_eV": -3.83, "lower_mark_eV": -4.1, "upper_mark_eV": -3.6}, "H 1s": {"electrons_per_atom": 1.3, "centre_eV": -2.39, "lower_mark_eV": -6.9, "upper_mark_eV": -0.3}}, "shares_within_0.3_eV_of_the_valence_band_top_percent": {"H 1s": 97, "the rest": 3}, "shares_within_0.3_eV_of_the_conduction_band_bottom_percent": {"H 1s": 3, "Si 3p": 1, "the rest": 96}, "shares_of_the_highest_filled_state_percent": {"H 1s": 98, "the rest": 2}, "shares_of_the_lowest_empty_state_percent": {"H 1s": 2, "the rest": 98}}, "ground_state": {"method": "r²SCAN", "program": "our DFT code", "energy_above_hull_meV_per_atom": 0, "magnetic_order": "none"}, "notes_on_the_results": {"notes": ["The highest energy at which K 3p holds most of the states is −13.01 eV, and the next band begins 3.85 eV above that.", "The rest of the states lies in shells that aren't named, such as most elements' outer s, or in no orbital, as between the atoms. At the conduction-band bottom it is so large that the named shells are a poor description. Most metals' empty p shells aren't projected on, so their neighbours' counts and shares take in part of that weight."]}, "run_times": {"this_property": ["Our DFT code, r²SCAN single point with density of states (9 atoms, 6×6×6 k-mesh, 13×13×13 k-mesh for the density of states): 8 s on 4 vCPUs (Intel Xeon)."]}}